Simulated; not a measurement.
{"formula": "ZrNbV2Ge2", "space_group": "P4mm", "property": "magnetic moments under pressure", "method": {"name": "r²SCAN, from cells of slightly less and more volume with the shape and atoms relaxed, at 0 K", "program": "dft", "known_error": "In our tests of r²SCAN on three strongly magnetic metals, the net moment's fall with pressure was within 12% of the measured one in two of them, but three times too small in YFe₂, and in 29 crystals whose d ln m/d ln V was 1 or more, another meta-GGA found no magnetic order in half, and typically differed by a factor of two in the rest."}, "caution": "The crystal's structure or ground state is in some doubt; see the notes after the results.", "structure": {"cell": {"a": 3.657, "c": 7.245}, "sites": [["Zr", "1a", 0, 0, 0], ["Nb", "1b", 0.5, 0.5, 0.2737], ["V", "2c", 0.5, 0, 0.6318], ["Ge", "1a", 0, 0, 0.3791], ["Ge", "1b", 0.5, 0.5, 0.8859]], "relaxed_in": "r²SCAN", "starting_structure": "a calculated one from the Open Quantum Materials Database"}, "values": {"log_moment_slope_with_log_volume": 7.88, "hydrostatic_bulk_modulus_GPa": 156}, "ground_state": {"method": "r²SCAN", "program": "dft", "energy_above_hull_meV_per_atom": 10, "magnetic_order": "antiferromagnetic"}, "notes_on_the_results": {"notes": ["With 2% less and more volume (steps of 0.02 in ln V), and the shape and atoms relaxed, in the same magnetic order, the pressure changes by +3.26 and −2.97 GPa, which is a bulk modulus of 156 GPa. Each 1% of volume changes a by 0.35% and c by 0.30%.", "The integral of the spin density's size, which is 0.32 μB per atom, changes by −16.46% when squeezed and by +15.05% when stretched, so d ln m/d ln V is 7.88.", "The remaining notes are on the crystal's structure and ground state.", "Only some starts reach its moments, and DFT often gives such a metal moments that the real one lacks, so this one's may not be real."]}, "run_times": {"this_property": ["r²SCAN relaxation in a fixed cell, 5 runs (24 atoms, 242 k-points, spin-polarised): from 77 s (1 step) to 4.0 min (4 steps) on 16 vCPUs (AMD EPYC), summing to 12 min."]}}